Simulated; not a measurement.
{"formula": "LuOsB2", "space_group": "Pnma", "property": "relaxed structure and formation energy", "method": {"name": "r²SCAN", "program": "dft", "known_error": "On alloys and other crystals with few anions or none in our tests, it missed measured formation enthalpies by 0.05 eV per atom and volumes by 1.5% on average. Its competing phases and elements may have used one too. Put on one zero, their energies agreed within 0.13 meV per atom in nine of ten, but about one magnetic run in fifty ended in another state."}, "notes": ["A learned potential took the relaxation's first steps, and DFT finished it. No distortion of lower symmetry was looked for, except any that an order of spins or orbitals brings, so the crystal may be unstable against one.", "The values with spin–orbit coupling rest on a further run, with no atom moved. All the others leave it out.", "The hull is built from a list of measured and predicted phases of these elements, in the same method. Most of those were relaxed by a learned potential and then loosely by DFT, which in a few left the potential's cell as it was.", "In our tests the cohesive energies of 22 transition metals missed by 0.4 eV per atom on average, and a compound carries its elements' errors in proportion.", "The states at the Fermi level are averaged over about 0.1 eV.", "The formation energy is relative to hcp Lu (ferromagnetic in r²SCAN, unlike the real metal; the moments lower it by about 25 meV per atom), hcp Os and α-rhombohedral B.", "Our list of phases has no other structure of this formula, so none was compared."], "values": {"formation_energy_eV_per_atom": -0.685, "energy_above_hull_meV_per_atom": 0, "cohesive_energy_eV_per_atom": 6.89, "band_gap_eV": 0.0, "states_at_fermi_level_per_eV_per_atom": 0.34, "unenhanced_sommerfeld_coefficient_mJ_per_K2_per_mol_of_atoms": 0.79, "density_g_per_cm3": 13.5, "volume_Å3_per_atom": 11.9, "magnetic_order": "none", "formation_energy_with_spin_orbit_eV_per_atom": -0.687, "band_gap_with_spin_orbit_eV": 0.0, "states_at_fermi_level_with_spin_orbit_per_eV_per_atom": 0.28, "dimensions_of_bonding": 3, "is_polar": false, "nearest_neighbours_Å": {"B–B": 1.77, "Os–B": 2.22, "Lu–B": 2.55}, "neighbours": {"Lu": "8 B at 2.55 to 2.87 Å, 7 Os at 2.91 to 3.36 Å and 4 Lu (2 at 3.07 and 2 at 3.37 Å)", "Os": "6 B (2 at 2.22, 2 at 2.23 and 2 at 2.24 Å), 7 Lu at 2.91 to 3.36 Å and 2 Os at 3.02 Å", "B": "2 B at 1.77 and 1.90 Å (117° apart), 3 Os (1 at 2.22, 1 at 2.23 and 1 at 2.24 Å) and 4 Lu at 2.55 to 2.87 Å"}, "lowest_mixture_of_other_formulas": [{"formula": "Lu2OsB6", "space_group": "Pbam", "share_of_atoms": 0.75, "formation_energy_eV_per_atom": -0.773, "structure_is_from": "the Materials Project"}, {"formula": "LuOs2", "space_group": "P6_3/mmc", "share_of_atoms": 0.25, "formation_energy_eV_per_atom": -0.407, "structure_is_from": "the Materials Project"}], "energy_above_that_mixture_meV_per_atom": -4}, "measured": ["Measured: band gap 0 eV (B2LuRu type, a metal, no gap)."], "structure": {"cell": {"a": 5.778, "b": 5.244, "c": 6.282}, "sites": [["Lu", "4c", 0.01, 0.25, 0.1676], ["Os", "4c", 0.1769, 0.25, 0.6801], ["B", "8d", 0.1413, 0.5814, 0.4627]], "relaxed_in": "r²SCAN", "before_relaxation": {"source": "a calculated one from the Materials Project", "space_group": "Pnma", "cell": {"a": 5.819, "b": 5.263, "c": 6.306}, "sites": [["Lu", "4c", 0.0106, 0.25, 0.1665], ["Os", "4c", 0.1774, 0.25, 0.681], ["B", "8d", 0.1396, 0.5819, 0.4636]]}}, "notes_on_the_results": {"notes": ["The relaxed crystal is itself among the listed phases, one from the Materials Project, and the Materials Project or the COD lists a sample in its space group.", "No lower state came from starting with parallel or opposed spins."]}, "run_times": {"relaxation_and_ground_state": ["r²SCAN single point, 8 runs (16 atoms): from 16 s (160 k-points, light settings) to 40 s (160 k-points, spin-polarised, light settings) on 4 vCPUs (AMD EPYC), summing to 3.5 min.", "r²SCAN single point, 4 runs: from 9 s (16 atoms, 160 k-points, spin-polarised, light settings) to 20 s (32 atoms, 90 k-points, spin-polarised, light settings) on 16 vCPUs (AMD EPYC), summing to 55 s.", "r²SCAN relaxation (16 atoms, 200 k-points, 7 steps): 12 s on 16 vCPUs (AMD EPYC).", "r²SCAN single point with band energies (16 atoms, 240 k-points, bands at 215 k-points): 16 s on 16 vCPUs (AMD EPYC).", "r²SCAN single point with density of states (16 atoms, 108 k-points, 864-point k-mesh for the density of states): 13 s on 16 vCPUs (AMD EPYC).", "r²SCAN+SOC single point with density of states (16 atoms, 108 k-points, 864-point k-mesh for the density of states): 44 s on 16 vCPUs (AMD EPYC).", "Together these used 51 vCPU-minutes."]}}